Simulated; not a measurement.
{"formula": "La2PdSn2", "space_group": "C2/m", "property": "optical response and colour of a metal", "method": {"name": "r²SCAN", "program": "dft", "known_error": "In our tests on 21 metals, its reflectance near 633 nm missed the measured one by 4 percentage points in the median, but by 19 to 28 in copper, TiN and AuAl₂, and in an earlier test by 38 in VN."}, "notes": ["The spectrum is that of independent particles, without local fields or spin–orbit coupling. The free electrons' damping isn't calculated, but taken as 0.1 eV. The transitions between bands are smeared by 0.1 eV, and their lifetimes, which would smooth peaks and dips, are left out.", "A reflectance is a flat surface's at normal incidence, and the colour is that of its mirror reflection in daylight. They and ε are means over polarisations. The film is free-standing and has that mean ε, and the sunlight is AM1.5G. The sphere is far smaller than the wavelength, and a value for a range is a mean over photon energy.", "r²SCAN misplaces the f levels of La, so the transitions from or to them are unreliable.", "The lowest plasmon is taken as the first energy at which ε₁ rises through zero with an ε₂ under 2, or under 5 if that zero is sharp. The strongest peak of energy loss can lie far higher. Over 8 eV ε₁ often grazes zero, so the plasmon can be many eV wide, and another zero could have counted. Its energy hasn't been tested against measurement."], "values": {"unscreened_plasma_energy_of_free_electrons_eV": 1.75, "least_unscreened_plasma_energy_over_polarisations_eV": 1.57, "polarisation_of_plasmon_and_onset": "in the direction in which the crystal conducts best", "lowest_plasmon_eV": 12.41, "interband_onset_eV": null, "reflectance_percent": {"450 nm": 43, "550 nm": 45, "633 nm": 46, "650 nm": 47}, "permittivity_at_633_nm": {"ε1": 4.6, "ε2": 15}, "interband_ε2": {"0.5 eV": 32, "0.75 eV": 26, "1 eV": 20, "1.25 eV": 22, "1.5 eV": 18, "2 eV": 15, "3 eV": 11, "5 eV": 8.2}, "colour_CIELAB": {"L*": 73, "a*": -1, "b*": 2, "C*": 3}, "sunlight_absorbed_by_an_opaque_piece_percent": 52, "daylight_through_a_10_nm_film_percent": 30, "width_of_hyperbolic_range_eV": 0.0, "absorption_of_a_small_sphere_in_water_um2_per_um3": {"400 to 700 nm": 16, "700 to 1350 nm": 5.6}, "mean_interband_ε2_from_800_to_2500_nm": 23}, "structure": {"cell": {"a": 11.697, "b": 4.606, "c": 12.103, "beta": 118.73}, "sites": [["La", "4i", 0.0552, 0, 0.354], ["La", "4i", 0.1922, 0, 0.1099], ["Pd", "4i", 0.2659, 0, 0.6887], ["Sn", "4i", 0.3661, 0, 0.4104], ["Sn", "4i", 0.4809, 0, 0.1161]], "relaxed_in": "r²SCAN", "starting_structure": "a calculated one from the Open Quantum Materials Database"}, "ground_state": {"method": "r²SCAN", "program": "dft", "energy_above_hull_meV_per_atom": 20, "magnetic_order": "none"}, "notes_on_the_results": {"notes": ["The free electrons' plasma energy is 1.75 eV (1.9 along b, 1.8 along c and 1.6 perpendicular to the bc plane). The plasmon is given for light polarised in the direction in which the crystal conducts best. That polarisation's ε₁ first rises through zero at 0.63 eV, but with an ε₂ of 20 that is too damped to count as a plasmon. The lowest zero that is sharp, or has little loss, is the plasmon at 12.41 eV.", "For light polarised in the direction in which the crystal conducts best, the ε₂ of the transitions between bands is already over 1 at 0.3 eV, the lowest energy that is looked at, so no onset is given. A clear window, in which it stays under 1 just above the plasmon, is looked for only where the plasmon lies under 5 eV.", "At 633 nm, depending on the polarisation, the reflectance runs from 45 to 48%, a contrast of 3 points.", "The absorption of a small sphere of it in water has no strong, clear peak between 0.5 and 5 eV, but rises to 65 μm² per μm³ by 5 eV. The sphere's plasmon needs ε₁ near −3.5 and a small ε₂.", "From 3.88 eV to 4.74 eV, ε₁ is negative for one polarisation and positive for another, and that is the widest of several such stretches. But to count as hyperbolic it has to be larger in size than ε₂ in both, and no such range is 0.05 eV wide. Within that stretch it comes nearest at 4.56 eV, where ε is −3.0 + 9.0i at 4° from c and 1.2 + 8.8i along b."]}, "run_times": {"this_property": ["r²SCAN single point with independent-particle optics (10 atoms, 240 k-points, 205 bands, k·p interpolation between the k-points): 96 s on 16 vCPUs (Intel Xeon)."]}}